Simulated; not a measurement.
{"fragment": "AlH(CH3)2", "formula": "AlC2H7", "covered_by": "CH3*, 14 in the cell, or 10.2 a nm²", "face": "γ-TiAl(110)", "about": "Part of a network of reactions for the thermal atomic layer deposition of TiAl on itself. The slab was cut from the crystal at rev-vdW-DF2's lattice (a = 2.808, c = 4.064 Å), and is 8.4 Å thick, with its lowest 57% of atoms held and Al outermost. Its indices are those of the usual four-atom cell, whose a is √2 times that one. In rev-vdW-DF2 it had the lowest surface energy, by only 1 to 3%, of 8 endings of 5 low-index faces that aren't polar, each in its smallest cell, at chemical potentials midway between those of the film's equilibria with its two neighbouring solids. In rev-vdW-DF2's tests of this slab with Cl, CO and an adatom, a finer k-mesh than the energies' moved an energy of adsorption by up to 0.02 eV (1.3%), a wider cell (where the site was the same) by 0.02 eV (1.4%), and more held layers by 0.09 eV (6.0%), where the percentages are of those energies' mean size. The film is taken to be this form of the crystal, though it may grow in another, or be amorphous. The clean slab has no moment in rev-vdW-DF2, but r²SCAN+rVV10 has a magnetic state that is 5 meV an atom lower, which isn't used.", "method": "Plane-wave PAW DFT in our DFT code. rev-vdW-DF2 made the structures and vibrations, from starts that learned potentials proposed, and r²SCAN+rVV10, optB88-vdW and RPBE are single points on those structures. optB88-vdW is close kin to rev-vdW-DF2, so their agreement shows little. RPBE has no dispersion, so it binds large fragments too weakly, to the slab and to each other. A star marks what is adsorbed. Energies are electronic, with no zero-point energy unless they say so. PET-MAD ran with D3 dispersion. The slab is Al48Ti36, with its lowest 48 atoms held, in a cell of 1.37 nm² by 27.5 Å, with a dipole correction. Its k-mesh is 2×2 shifted for structures and 3×3 for energies, which are extrapolated from a Gaussian smearing of 0.2 eV. Each energy had a search for lower electronic states. rev-vdW-DF2's also tested for a magnet, and the other methods have spin only where it found one. In a bond or a structure the slab's atoms are marked (s) and the layer's (l), and z is from the slab's highest atom under the layer alone. Atoms count as bonded within 1.22 times the sum of their covalent radii plus 0.1 Å, and hollows of different stacking aren't told apart. Wavenumbers are with the slab held still, so by the reduced mass the stretch of a bond to one of its atoms is too low, by up to about half where that atom is much the lighter. The layer is held still too, so the stretch of a heavy atom's bond to one of its light atoms can be several times too low. The layer's copies are spectators, and whatever the equation names is added to them. Every structure has that same count, which stay whole on the slab but are arranged anew, and its energy is taken against the layer alone, as its own search arranged it, which needn't be the lowest way. What is added can squeeze the spectators into the rest of a small cell, which can cost more than on a wide face at this coverage. Only a metal atom that is added, bare or in a complex, may bond to spectators, and not if one of its ligands is their like. Any other bond to one counts as another species, and so as another step. Whether such a layer would form, or last at a process's temperature, isn't tested here.", "the_layer_alone_in_rev-vdW-DF2": {"copies_by_their_bonds": {"C to 1 Al": 10, "C to 1 Al and 2 Ti; H to 1 Ti (×2)": 4}, "it_rebuilds_the_face": "It moves atoms of the slab by up to about 1.7 Å."}, "known_errors": ["Against 9 binding energies of H, O and small molecules on Ru, Rh and Ir, derived from measurements, the mean absolute error was 0.33 eV (29% of the mean size) in rev-vdW-DF2, 0.49 (43%) in r²SCAN+rVV10, 0.33 (29%) in optB88-vdW and 0.29 (25%) in RPBE. In rev-vdW-DF2, all of them were too strong. RPBE's error is mostly that of NH₃ and two alkanes, which it binds too weakly or not at all. In rev-vdW-DF2, 7 differences between them of over 0.2 eV (0.61 on average) were 25% off, and 100% had the right sign. So rev-vdW-DF2 missed our pass mark (0.2 eV and 25%, with differences under 50% off and 85% right in sign). Trends between faces are barely tested. No measured case had a halogen, a precursor or a large ligand, or was on Mo or a compound.", "In all 26 whole reactions that were checked against tabulated enthalpies (of metal halides, carbonyls and RuO₄), all four methods put the way from the gaseous precursor to the film too far uphill, by a mean 1.6 to 1.9 eV a molecule (47% to 57% of the mean size). Their spread doesn't show this error, and how it's shared among the steps is unknown.", "That check is of clean faces. Among spectators only two values were checked, water's binding among O on Ru and CO's barrier to burning among O on Rh (with 0.44 of a layer, against the measured 0.5), and the mean absolute error was 0.18 eV (20% of the mean size) in rev-vdW-DF2, 0.33 (37%) in r²SCAN+rVV10, 0.18 (21%) in optB88-vdW and 0.27 (30%) in RPBE. These are too few for a pass.", "A lower arrangement may exist. A fragment that is no step's reactant has seldom had such a start.", "Of 161 random states and tops on covered faces, a search twice as long from another seed found one lower by over 0.1 eV for 29 (18%), by 1.12 eV at most, and only a higher one for 25. It found one for 1 of the 2 that had none.", "In 14 random cases with no spin in the narrower cells, VASP's r²SCAN+rVV10 gave the saddles' heights over their two ends within 0.008 eV of this program's on average (1.0% of their mean size), and 0.04 eV at worst."], "search": "The learned potential PET-MAD relaxed 112 starts, and then 64 changes to the lowest. The starts brought the free molecule down onto the layer or into a hole in it, or took its poses from the clean face, so a lower form may lie behind a barrier. Some were set aside, as it bonded to a spectator (29 starts); two spectators came within bonding distance (29 starts); a spectator rose out of contact with the slab (11 starts); one of the slab's atoms left its site (6 starts); a spectator broke up (2 starts); it broke up (1 start). Another learned potential relaxed the lowest again. DFT relaxed 5 of the proposed structures.", "reaction": "AlH(CH3)2(g) → AlH(CH3)2*", "its_energy_eV": {"covered": {"rev-vdW-DF2": -0.51, "r²SCAN+rVV10": -0.58, "optB88-vdW": -0.62, "RPBE": 0.13, "range": "0.75 eV, 163% of their mean size (0.11 eV without RPBE)", "signs": "differ, but only by RPBE's"}, "clean": {"rev-vdW-DF2": -1.58, "r²SCAN+rVV10": -1.81, "optB88-vdW": -1.5, "RPBE": -0.85}}, "rise_from_the_clean_face_eV": {"rev-vdW-DF2": 1.08, "r²SCAN+rVV10": 1.24, "optB88-vdW": 0.88, "RPBE": 0.97, "range": "0.36 eV, 35% of their mean size (0.36 eV without RPBE)", "signs": "agree"}, "in_rev-vdW-DF2": {"bonded": "it lies clear of the slab", "bonded_on_the_clean_face": "Al to 2 Al and 2 Ti; C to 1 Al; H to 1 Al and 1 Ti", "bonds_to_the_slab_Å": "none, and the nearest contact is 4.78 Å", "own_bonds_Å": {"Al1–C2": 1.97, "Al1–C6": 1.97, "Al1–H10": 1.61}, "bader_charge_e": -0.01, "bader_charges_e": {"Al1": 2.23, "C2": -0.71, "C6": -0.71}, "work_function_eV": {"the_layer_alone": 4.54, "with_it": 4.84}, "wavenumbers_cm-1": "39 45 65 81 117 124 138 158 177 484 518 558 562 646 695 716 745 1180 1184 1399 1400 1406 1411 1782 2917 2924 2979 2985 3013 3013", "to_the_nearest_spectators_Å": ["H9–H(l) 2.41", "H3–H(l) 2.54", "H7–H(l) 2.63"], "structure_Å": "Al1 0.00 0.00 4.01; C2 1.76 -0.42 4.78; H3 2.22 -1.35 4.40; H4 1.62 -0.57 5.87; H5 2.50 0.39 4.67; C6 -0.75 1.79 4.36; H7 -1.67 2.02 3.80; H8 -1.01 1.86 5.43; H9 -0.01 2.59 4.16; H10 -0.98 -1.23 3.66; H(l) 0.84 3.46 2.09; H(l) 3.55 -0.62 2.36; H(l) -2.55 3.63 1.92"}, "notes": ["AlH(CH3)2* is bound differently on the clean face (Al to 2 Al and 2 Ti; C to 1 Al; H to 1 Al and 1 Ti), so the two faces' values are of unlike states."], "doubts": ["Some of these results are doubtful; see the notes after them."], "notes_on_the_results": {"doubts": ["AlH(CH3)2*, with the layer, moves an atom of the slab by about 1.62 Å, so it doesn't simply lie on the face as that was cut.", "In rev-vdW-DF2 1 of 5 starts of AlH(CH3)2* didn't stay as they were. The lowest of those became AlH(CH3)* + CH3*, 0.03 eV above the given state, which may be short-lived.", "On PET-MAD 21 of 112 starts of AlH(CH3)2* broke up, so it may split where it reaches the slab, as most of those starts put it in a ready hole in the layer. Its state is only the lowest that stayed whole."]}, "run_times": ["a search for a fragment's layers with the learned potential PET-MAD (172 atoms): 9,040 s on 16 vCPUs (AMD EPYC).", "anneals by molecular dynamics, and relaxations with a learned potential, and not DFT (140 atoms): 114 s on one shared H100.", "relaxations with a learned potential, and not DFT, 2 runs (140 to 150 atoms): 2 s each on one shared H100.", "rev-vdW-DF2 relaxation of a slab in our DFT code, 9 runs (140 to 150 atoms): 107 to 491 s each on 16 vCPUs (AMD EPYC, Intel Xeon).", "rev-vdW-DF2 single point on a slab in our DFT code, with a search for lower electronic states, 6 runs (140 to 150 atoms): 30 to 487 s each on 16 vCPUs (AMD EPYC).", "a search for a fragment's poses with the learned potential PET-MAD (94 atoms): 965 s on 16 vCPUs (AMD EPYC).", "a search for a fragment's poses among spectators with the learned potential PET-MAD (150 atoms): 1,888 s on 16 vCPUs (Intel Xeon).", "r²SCAN+rVV10 single point on a slab in our DFT code, with a search for lower electronic states, 4 runs (140 to 150 atoms): 166 to 588 s each on 16 vCPUs (AMD EPYC, Intel Xeon).", "optB88-vdW single point on a slab in our DFT code, with a search for lower electronic states, 4 runs (140 to 150 atoms): 65 to 102 s each on 16 vCPUs (AMD EPYC, Intel Xeon).", "RPBE single point on a slab in our DFT code, with a search for lower electronic states, 4 runs (140 to 150 atoms): 53 to 59 s each on 16 vCPUs (AMD EPYC).", "rev-vdW-DF2 force constants of an adsorbate by finite differences in our DFT code, 2 runs (150 atoms): 806 to 828 s each on 16 vCPUs (Intel Xeon).", "rev-vdW-DF2 relaxation with a molecule's height held in our DFT code, with the learned potential PET-MAD choosing the steps, 2 runs (150 atoms): 208 to 394 s each on 16 vCPUs (AMD EPYC, Intel Xeon)."]}